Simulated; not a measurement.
{"formula": "C17H14O2", "space_group": "Cc", "property": "Bader charges", "method": {"name": "r²SCAN+rVV10, with Bader's analysis of the density", "program": "our DFT code", "known_error": "In our tests on over 100 crystals, our DFT code's and VASP's mean charges of an element differed by 0.01 e in the median, and by about 0.3 e at most, in perchlorates, where our DFT code's match a calculation with all the electrons."}, "notes": ["Sites are numbered by element in the order of the structure's list, and are given only where an element's atoms differ by 0.05 e or more.", "A Bader charge is not an oxidation state: in a salt it's usually smaller, and in an alloy it also counts how the atoms share the space.", "Our own script averages the atoms' charges, and gives any maximum of the density on a bond between two like atoms of a non-metal or metalloid to those atoms.", "The remaining notes are on the crystal's structure and ground state.", "In a crystal of molecules, the gap in r²SCAN+rVV10 was typically 35 to 45% narrower than by G₀W₀ in our tests."], "values": {"mean_charges_e": {"C": 0.05, "H": 0.11, "O": -1.21}, "charges_of_unlike_sites_e": {"C1": -0.02, "C2": 0.62, "C3": -0.03, "C4": 0.87, "C5": -0.02, "C6": -0.03, "C7": -0.03, "C8": -0.04, "C9": -0.04, "C10": -0.06, "C11": -0.05, "C12": -0.06, "C13": -0.05, "C14": -0.04, "C15": -0.01, "C16": -0.05, "C17": -0.04, "H1": 0.07, "H2": 0.65, "H3": 0.08, "H4": 0.07, "H5": 0.1, "H6": 0.06, "H7": 0.04, "H8": 0.04, "H9": 0.04, "H10": 0.04, "H11": 0.06, "H12": 0.07, "H13": 0.08, "H14": 0.08}, "mean_basin_volumes_Å3": {"C": 10.7, "H": 5.9, "O": 17.9}}, "structure": {"cell": {"a": 29.754, "b": 5.649, "c": 7.197, "beta": 92.69}, "sites": [["C", "4a", 0, 0.0042, 0], ["C", "4a", 0.0341, 0.1836, 0.9886], ["C", "4a", 0.0777, 0.1444, 0.0573], ["C", "4a", 0.1099, 0.3305, 0.0565], ["C", "4a", 0.157, 0.2896, 0.126], ["C", "4a", 0.1707, 0.0832, 0.2198], ["C", "4a", 0.1888, 0.4655, 0.094], ["C", "4a", 0.2154, 0.0542, 0.2812], ["C", "4a", 0.2334, 0.4351, 0.1535], ["C", "4a", 0.2468, 0.2298, 0.2476], ["C", "4a", 0.3389, 0.3109, 0.9334], ["C", "4a", 0.3447, 0.0918, 0.0195], ["C", "4a", 0.3759, 0.4537, 0.9055], ["C", "4a", 0.3877, 0.0153, 0.0749], ["C", "4a", 0.4195, 0.3806, 0.9639], ["C", "4a", 0.4248, 0.1566, 0.0467], ["C", "4a", 0.4567, 0.4577, 0.4439], ["H", "4a", 0.011, 0.1614, 0.5633], ["H", "4a", 0.0512, 0.4901, 0.928], ["H", "4a", 0.0863, 0.03, 0.6092], ["H", "4a", 0.1467, 0.055, 0.7473], ["H", "4a", 0.1779, 0.3757, 0.5206], ["H", "4a", 0.2254, 0.1053, 0.8561], ["H", "4a", 0.2577, 0.4278, 0.6258], ["H", "4a", 0.2817, 0.2068, 0.2941], ["H", "4a", 0.3054, 0.3707, 0.8893], ["H", "4a", 0.3158, -0.019, 0.0448], ["H", "4a", 0.3716, 0.3752, 0.3385], ["H", "4a", 0.3923, 0.155, 0.6421], ["H", "4a", 0.4482, 0.2869, 0.3829], ["H", "4a", 0.458, 0.0934, 0.0906], ["O", "4a", 0.0223, 0.3902, 0.9137], ["O", "4a", 0.0993, 0.4668, 0.4939]], "relaxed_in": "r²SCAN+rVV10", "starting_structure": "a measured one from the Crystallography Open Database"}, "ground_state": {"method": "r²SCAN+rVV10", "program": "our DFT code", "energy_above_hull_meV_per_atom": 186, "magnetic_order": "none"}, "notes_on_the_results": {"notes": ["The remaining notes are on the crystal's structure and ground state.", "Its volume ends 6% smaller than in the measured structure from which it began. The calculation leaves out thermal and zero-point expansion."]}, "run_times": {"this_property": ["Our DFT code, r²SCAN+rVV10 single point with Bader charges (66 atoms, 64 k-points): 1.7 min on 16 vCPUs (Intel Xeon)."]}}